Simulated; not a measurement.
{"formula": "PuCdPN", "space_group": "R-3m", "property": "magnetic ground state among collinear orders", "method": {"name": "r²SCAN", "program": "dft", "known_error": "On compounds of Ce, Yb and the actinides in our tests, it told rightly whether a magnet has a net moment or is an antiferromagnet in 29 of 41, and gave moments to 30 of 43 that have no magnetic order."}, "notes": ["The moments are spins alone, and a site's is that within a sphere whose radius is about 0.4 of its atom's shortest bond.", "The values with spin–orbit coupling rest on a further run, with no atom moved and the spins started along c. All the others leave it out. A small change in an actinide's spin doesn't show that the coupling matters little.", "A partly filled 5f shell has several states in r²SCAN, and a calculation can end in one that is up to 0.1 eV per atom above the lowest, with another gap and another ranking of the magnetic orders. In our tests, r²SCAN's volumes for metals with moments on plutonium ran from 6% too small to 10% too large.", "The moments on plutonium are the spins alone, without the orbital moment, which opposes the spin and is usually as large or larger. The real moments on plutonium, and their order, may be quite different, and in many such metals they vanish.", "The fillings of the 5f orbitals in these states weren't compared, so some of the difference between them may not be a coupling of the spins.", "DFT can miss strong correlation in the 5f bands of plutonium, so the real states at the Fermi level may be quite different.", "r²SCAN can give a metal moments that are too large, or that the real one lacks, and can choose the wrong order."], "caution": "Some of these results are doubtful; see the notes after them.", "values": {"magnetic_order": "antiferromagnetic", "kind_of_order_is_decided_in_this_method": true, "net_moment_μB_per_formula_unit": 0.0, "site_moments_μB": {"Pu": [3.52, -3.52], "P": [0.06, -0.06]}, "with_spin_orbit": {"sizes_of_spin_moments_μB": {"Pu": 3.31}}, "without_it_on_the_same_k_points": {"sizes_of_spin_moments_μB": {"Pu": 3.52}}, "list_of_orders": [{"order": "the ground state's order (spins opposed in all of the Pu–Pu pairs at 3.57 Å and none at 7.87 Å)", "energy_meV_per_magnetic_atom": -21}, {"order": "spins opposed in all of the Pu–Pu pairs at 3.57 Å and all at 7.87 Å", "energy_meV_per_magnetic_atom": -14.7}, {"order": "parallel spins", "energy_meV_per_magnetic_atom": 0}, {"order": "spins opposed in none of the Pu–Pu pairs at 3.57 Å and all at 7.87 Å", "energy_meV_per_magnetic_atom": 1.5}]}, "structure": {"cell": {"a": 4.073, "c": 31.084}, "sites": [["Pu", "6c", 0, 0, 0.1237], ["Cd", "6c", 0, 0, 0.3013], ["P", "6c", 0, 0, 0.3944], ["N", "6c", 0, 0, 0.1927]], "relaxed_in": "r²SCAN", "starting_structure": "a calculated one from the Alexandria database"}, "ground_state": {"method": "r²SCAN", "program": "dft", "energy_above_hull_meV_per_atom": 121}, "notes_on_the_results": {"notes": ["By their coarse meshes of k-points, the list's energies can be several meV off.", "Spins are opposed in all of the Pu–Pu pairs at 3.56 Å and in none at 4.07 Å. The spins form (001) layers 2.7 to 7.7 Å apart, two up and two down.", "This is the lowest state found from eight collinear starts. The list's distances and energies, per Pu, are from rougher runs with fewer k-points, on the structure relaxed from parallel spins. With the two compared states relaxed and with the full k-points, this state lies 51 meV per Pu below parallel spins. The list leaves out further states, from +45 up.", "This order ends lower than in the list, after a relaxation that strains the crystal by up to 2.1% and shifts atoms by up to 0.05 Å.", "The ground state's bands, in r²SCAN, touch or overlap only slightly, and that functional can close a real gap."]}}